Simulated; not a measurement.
{"formula": "CuInSeS", "space_group": "Cc", "property": "point defect", "of": {"defect": "In vacancy"}, "method": {"name": "HSE06 supercell at one k-point, with the atoms held where r²SCAN left them after a search in PBEsol, and corrected for its size", "program": "VASP 6.6.1, with our DFT code for the band gap and the permittivities, and pydefect 0.10.1 for the correction"}, "notes": ["Charges from +1 to −3 were calculated, in a supercell of 48 atoms whose images lie 10.6 Å apart. There, at one mean-value k-point, away from Γ, VASP relaxed 36 defect structures with PBEsol, and then, with r²SCAN, the best at each charge that the defect held. A relaxation stops, often at its first step in the second functional, once it is predicted to gain under 4 meV more in the first or 8 meV in the second, and that gain is counted. One that runs out of steps may have up to 50 meV left. The size correction (after Kumagai and Oba) uses a static permittivity of 11.5 to 12.0 by axis, from our DFT code's perturbation theory with r²SCAN. That functional gives this crystal a direct gap of only 0.25 eV, so the permittivity is a rough one, from a coarse k-mesh that avoids the points of high symmetry.", "Only the nearest neighbours are listed, so longer bonds may be left out.", "The remaining notes are on the crystal's structure and ground state.", "r²SCAN puts Cu's and Ag's filled d levels too high, so such a compound's gap is typically 0.6 to 1.1 eV too narrow, and can close."], "caution": "Some of these results are doubtful; see the notes after them.", "structure": {"cell": {"a": 8.006, "b": 8.007, "c": 6.958, "beta": 125.06}, "sites": [["Cu", "4a", 0, 0.1088, 0], ["In", "4a", 0.0193, 0.3709, 0.4992], ["Se", "4a", 0.3713, 0.1419, 0.2489], ["S", "4a", 0.401, 0.3873, 0.7497]], "relaxed_in": "r²SCAN", "starting_structure": "a calculated one from the Open Quantum Materials Database"}, "values": {"host_band_gap_eV": 1.0, "stable_charges": null, "transition_levels": [{"charges": "+1/-1", "above_valence_band_eV": 0.07, "below_conduction_band_eV": 0.93}, {"charges": "-1/-2", "above_valence_band_eV": null, "below_conduction_band_eV": null}, {"charges": "-2/-3", "above_valence_band_eV": null, "below_conduction_band_eV": null}]}, "ground_state": {"method": "r²SCAN", "program": "our DFT code", "energy_above_hull_meV_per_atom": 2, "magnetic_order": "none"}, "notes_on_the_results": {"notes": ["VASP then ran HSE06 on five of the defect's structures and on the perfect cell, with the atoms held. Those are the states that were stable in r²SCAN or might become so, and the hybrid hasn't tested any other charge. The valence-band top is the perfect cell's highest level, moved by r²SCAN's step from its k-point to the true top, and the gap of 1.0 eV is HSE06's by our DFT code.", "A carrier is widely spread in the hybrid. In so small a cell its exchange with itself and the size correction then make its level too deep, so that isn't settled.", "As the Fermi level rises through the gap, the defect's charge seems to go from +1 to −1, then −2, then −3. (+1/−1) lies 0.07 eV above the valence-band top and 0.93 eV below the conduction-band bottom. It takes more than one electron at once, but there the charge 0 lies 0.02 eV higher by a hydrogen-like estimate, so near that a negative U isn't shown. (−1/−2) isn't settled, and came out 0.56 eV above the valence-band top and 0.45 eV below the conduction-band bottom. (−2/−3) isn't settled, and came out 0.89 eV above the valence-band top and 0.12 eV below the conduction-band bottom.", "Counting from the valence-band top, the study from r²SCAN's energies, in the same gap, has (+1/−1) at 0.26 eV; (−1/−3) at 0.65 eV.", "At a charge of −3, its 2 nearest S (at first 2.51 Å away) move about 0.1 Å inwards, and its 2 nearest Se (at first 2.60 Å away) move about 0.2 Å inwards. At a charge of −2, with one unpaired electron and 53% of the atoms' spin on one Se, four Cu and one S, its 2 nearest S (at first 2.51 Å away) move about 0.1 Å inwards, and its 2 nearest Se (at first 2.60 Å away) move about 0.2 Å inwards. At a charge of −1, one Se atom nearby moves 1.0 Å towards the site, and then has 1 S at 2.34 Å, 1 Cu at 2.41 Å and 1 In at 2.65 Å. At a charge of +1, one Se atom nearby moves 2.2 Å, into the empty site, and then has 1 S at 2.35 Å and 1 Se at 2.54 Å.", "At a charge of −2 a carrier has a wide orbital, which in so small a cell gains up to 0.12 eV too much by exchange with itself, so it may be bound that much less.", "At a charge of −1 or above, the vacancy's holes can bond the anions around it in many ways. So further starting structures brought those anions together, or moved one towards the empty site. The most promising new structures, if any, were also relaxed in r²SCAN, and count where it finds them clearly lower. A still lower one isn't ruled out. That near the conduction-band bottom, and at so high a charge, (−2/−3) may not lie in the gap at all, given the error of the correction for the cell's size.", "The study in r²SCAN has these doubts, which the hybrid hasn't tested. With the Fermi level at the conduction-band bottom, Cu on In's site and a distant vacancy of Cu together cost 1.3 eV less, so there this vacancy may turn into such a pair.", "The level (+1/−1) lies so near the valence-band top that the charge +1 may not be stable."], "on_the_method": {"known_error": "This sort of defect wasn't checked systematically, but donors' levels deeper than 0.1 eV were 0.3 eV from measured ones on average, and anion vacancies' 0.5 eV."}}, "run_times": {"this_property": ["Our DFT code, r²SCAN single point (8 atoms, 60 k-points): 11 s on 4 vCPUs (AMD EPYC).", "Our DFT code, HSE06 single point with band energies (8 atoms, 75 k-points, bands at 1 k-point): 77 s on 16 vCPUs (AMD EPYC).", "Our DFT code, r²SCAN single point with band energies (8 atoms, 5×5×5 k-mesh, bands at 4 k-points): 16 s on 4 vCPUs (AMD EPYC).", "Our DFT code, r²SCAN DFPT permittivity and Born charges with their ground state (8 atoms, 48 k-points): 2.9 min on 16 vCPUs (AMD EPYC).", "Our DFT code, r²SCAN DFPT Γ-point phonons with their ground state (8 atoms, 48 k-points): 13 min on 16 vCPUs (AMD EPYC).", "pydefect, finite-size charge corrections, 44 runs: 2 to 3 s each on 4 vCPUs, summing to 92 s.", "Its runs, timed or not, include those on the perfect crystal, and the semilocal search for the defect's structures."]}}